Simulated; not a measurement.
{"formula": "Pd7CuSb2", "space_group": "I4/mmm", "property": "relaxed structure and formation energy", "method": {"name": "r²SCAN", "program": "dft", "known_error": "On compounds other than oxides and halides in our tests, it missed measured formation enthalpies by 0.06 eV per atom and volumes by 1.6% on average. Its competing phases and elements may have used any of our builds. Put on one zero, their energies agreed within 0.13 meV per atom in nine of ten, but about one magnetic run in fifty ended in another state."}, "notes": ["A learned potential took the relaxation's first steps, and DFT finished it. No distortion of lower symmetry was looked for, except any that an order of spins or orbitals brings, so the crystal may be unstable against one.", "The values with spin–orbit coupling rest on a further run, with no atom moved. All the others leave it out.", "The hull is built from a list of measured and predicted phases of these elements, in the same method. Most of those were relaxed by a learned potential and then loosely by DFT, which in a few left the potential's cell as it was.", "In our tests the cohesive energies of 22 transition metals missed by 0.4 eV per atom on average, and a compound carries its elements' errors in proportion.", "The states at the Fermi level are averaged over about 0.1 eV.", "A label such as Pd1 counts that element's sites, in the structure's order.", "The formation energy is relative to fcc Pd (ferromagnetic in r²SCAN, unlike the real metal; the moments lower that metal by about 10 meV per Pd atom), fcc Cu and rhombohedral Sb.", "Our list of phases has no other structure of this formula, so none was compared."], "values": {"formation_energy_eV_per_atom": -0.279, "energy_above_hull_meV_per_atom": 86, "cohesive_energy_eV_per_atom": 4.05, "band_gap_eV": 0.0, "states_at_fermi_level_per_eV_per_atom": 0.35, "unenhanced_sommerfeld_coefficient_mJ_per_K2_per_mol_of_atoms": 0.83, "density_g_per_cm3": 10.17, "volume_Å3_per_atom": 17.17, "magnetic_order": "none", "formation_energy_with_spin_orbit_eV_per_atom": -0.273, "band_gap_with_spin_orbit_eV": 0.0, "states_at_fermi_level_with_spin_orbit_per_eV_per_atom": 0.36, "dimensions_of_bonding": 3, "is_polar": false, "nearest_neighbours_Å": {"Pd–Sb": 2.63, "Pd–Cu": 2.73, "Pd–Pd": 2.73}, "neighbours": {"Pd1": "8 Pd at 2.73 Å and 4 Cu at 2.82 Å [cuboctahedron]", "Pd2": "4 Sb at 2.70 Å and 4 Pd at 2.82 Å", "Pd3": "2 Sb at 2.63 Å, 6 Pd (2 at 2.73 and 4 at 2.82 Å) and 2 Cu at 2.73 Å", "Cu": "12 Pd (8 at 2.73 and 4 at 2.82 Å) [cuboctahedron]", "Sb": "8 Pd (4 at 2.63 and 4 at 2.70 Å) [distorted cube]"}, "shortest_distances_of_other_pairs_Å": {"Cu–Cu": 3.98, "Sb–Sb": 3.98}, "lowest_mixture_of_other_formulas": [{"formula": "Pd20Sb7", "space_group": "R-3", "share_of_atoms": 0.72, "formation_energy_eV_per_atom": -0.439, "structure_is_from": "the Materials Project"}, {"formula": "PdCu", "space_group": "Pm-3m", "share_of_atoms": 0.2, "formation_energy_eV_per_atom": -0.124, "structure_is_from": "the Materials Project"}, {"formula": "Pd5Sb", "space_group": "C2/m", "share_of_atoms": 0.08, "formation_energy_eV_per_atom": -0.315, "structure_is_by_analogy": true}], "energy_above_that_mixture_meV_per_atom": 86}, "structure": {"cell": {"a": 3.982, "c": 21.656}, "sites": [["Pd", "2a", 0, 0, 0], ["Pd", "4d", 0, 0.5, 0.25], ["Pd", "8g", 0, 0.5, 0.0863], ["Cu", "2b", 0, 0, 0.5], ["Sb", "4e", 0, 0, 0.1659]], "relaxed_in": "r²SCAN", "before_relaxation": {"source": "a calculated one from the Alexandria database", "space_group": "I4/mmm", "cell": {"a": 4.03, "c": 21.826}, "sites": [["Pd", "2a", 0, 0, 0], ["Pd", "4d", 0, 0.5, 0.25], ["Pd", "8g", 0, 0.5, 0.0866], ["Cu", "2b", 0, 0, 0.5], ["Sb", "4e", 0, 0, 0.1659]]}}, "notes_on_the_results": {"notes": ["No lower state came from starting with parallel spins."]}, "run_times": {"relaxation_and_ground_state": ["The learned potential PET-MAD, first guess at the structure, which DFT may not use (10 atoms): 15 s on 4 vCPUs (AMD EPYC).", "r²SCAN single point, 5 runs (10 atoms): from 16 s (243 k-points, light settings) to 36 s (675 k-points) on 4 vCPUs (Intel Xeon), summing to 2.1 min.", "r²SCAN relaxation (10 atoms, 256 k-points, 5 steps): 7 s on 16 vCPUs (AMD EPYC).", "r²SCAN single point with band energies (10 atoms, 256 k-points, bands at 119 k-points): 14 s on 16 vCPUs (Intel Xeon).", "r²SCAN single point with density of states (10 atoms, 144 k-points, 1,152-point k-mesh for the density of states): 30 s on 4 vCPUs (Intel Xeon).", "r²SCAN+SOC single point with density of states (10 atoms, 144 k-points, 1,152-point k-mesh for the density of states): 21 s on 16 vCPUs (AMD EPYC).", "Together these used 22 vCPU-minutes."]}}